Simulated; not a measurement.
{"property": "formation energy and charge levels of a defect in a 2D semiconductor or insulator", "host": "monolayer InSe (GaSe type)", "formula": "InSe", "defect": "P on a site of Se beside a vacancy on a site of Se in the same plane of atoms", "symbol": "P_Se–v_Se", "series": ["Atoms on a site of Se, beside a vacancy on a site of Se in the same plane of atoms, in monolayer InSe, with what is put in changing", "Monolayers with P on the site of an anion beside a vacancy on the site of an anion in the same plane of atoms, with the host changing"], "method": "Plane-wave PAW DFT in our DFT code, on a free-standing monolayer that repeats only in its plane, with no symmetry and no vibrations. r²SCAN+rVV10 made 69 rough relaxations in a cell of 36 sites at one k-point, from different sites, remade bonds, random moves and net spins, and from the lowest neutral shapes among 120 relaxations in a learned potential. The search had no starts from the learned potential PET-MAD. In 3,051 other cases its starts gave a neutral form over 0.1 eV (4% of a typical gap) below the other first starts' in 1.0%, and such a form of another defect in 2.4%. That test covered only neutral states. r²SCAN+rVV10 relaxed the lowest few at each charge in the main cell of 144 sites at Γ, and HSE06, which has no dispersion here, relaxed the lowest few of those, and each charge's shape at the next. r²SCAN+rVV10 also tried HSE06's lowest. rev-vdW-DF2 relaxed only r²SCAN+rVV10's lowest, or failing that HSE06's. Each of these three functionals has its own lattice, which is held. Forces were brought under 0.025 eV/Å. The charges from −2 to +2 were tried. The screened hybrid is a single point on HSE06's structure. It is r²SCAN with a share of exact exchange that follows the sheet's calculated screening, from 14% at short range to 100% at long range. Spin–orbit coupling is only in the values that name it, which are single points with any moment along the normal. Each listed charge's lowest state in the main cell was tested by our DFT code's search for lower electronic states. A charged cell is corrected to a lone defect by our own form of the dielectric-slab correction (after Komsa and others, Phys. Rev. X 4, 031044), with r²SCAN+rVV10's static polarisabilities and the far atoms' potentials.", "lab_check_and_known_error": "This kind missed its lab check for levels, sites and ionisation energies, and passed it for the type of doping. The levels were measured by tunnelling in Mo and W dichalcogenides on substrates, while these sheets are free, and are themselves uncertain by 0.1 to 0.35 eV. With spin–orbit shifts added, HSE06's one-electron levels missed 21 measured depths by 0.30 eV on average (14% of the gap, against a mark of 10%), mostly by being shallower, and ordered 87% of clearly different pairs rightly. Its charge transition levels missed 12 by 0.29 eV (15%), the screened hybrid's by 0.27 (14%), and both ordered only 55% rightly. HSE06 had the measured type of doping in 24 of 26 cases, and the site, shape or spin in 10 of 14, some of them measured on thicker crystals, and two hosts' ionisation energies missed by 3% on average. Before doubtful measurements were set aside those were 25 of 29, 10 of 15 and, for three hosts, 6%. No formation energy was checked against a measurement. In r²SCAN+rVV10, and mostly in Mo and W dichalcogenides, a cell about twice as large moved formation energies and levels by 0.02 eV on average (under 1% of the mean energy or gap), though a shallow carrier's can move by 0.2. In that functional VASP repeated 49 formation energies to 0.02 eV on average (0.7% of their mean size), and 99 levels to under 0.01 eV (0.3% of the gap). In 59 cases from across this kind, a search with three times the starts found an HSE06 state that was over 0.1 eV lower (4% of a typical gap) at 10 of 195 charges, by up to 0.85 eV, though at none in a Mo or W dichalcogenide.", "definitions": "A defect counts as named while its guests stay near their sites and no other atom leaves its own by most of a bond. Other defects of the same atoms, such as swaps, weren't searched in full. Charge transition levels are thermodynamic, between the lowest shapes and spins found at each charge, and include the weakly screened energy of charging a sheet in vacuum. Of the band gaps, only the screened hybrid's and G₀W₀'s have that energy too, so a level just beyond another method's edge (a negative depth) can be inside a free sheet's gap. The screened hybrid's depths can be a few tenths of an eV too large, as its gap is mostly wider than G₀W₀'s and lacks spin–orbit coupling. A substrate or a dielectric would narrow the gap, and make donors and acceptors shallower. A carrier spreads over the cell if its mean weight on the outer half of the atoms is over 60% of that on all. A charge that is only such a carrier isn't counted, and a method that doesn't hold a charge has no value for its levels. A defect that is positive at mid-gap acts as a donor, and one that is negative as an acceptor, while a neutral one may still be a deep trap. There two charges are given where a level lies within 0.1 eV, and a neutral defect's spread carrier counts as given up. The screening length is 2π times the in-plane polarisability. One-electron levels are Kohn–Sham eigenvalues above that method's valence band, aligned by the far atoms with no charge correction. They're among the ten bands on either side of the last filled one, less those that spread over the cell. Without spin or spin–orbit coupling each holds two electrons. HSE06's solid reservoirs have r²SCAN+rVV10's cells, which are scaled to its own minimum unless they hold layers, chains or molecules. In a limit that is rich in one of the host's elements, the monolayer sets the other's, and no further compound is considered. A method in which the monolayer is unstable against its elements has no such limits. Heights count from the bent sheet, and nearest atoms are in Å from the defect's middle, with z along the normal. Moments are Hirshfeld's. A small v is a vacancy.", "notes": ["P_Se–v_Se(0) is counted, in r²SCAN+rVV10 and the runs that start from it, with another shape. There: One P lies 0.36 Å inwards and 0.24 Å sideways from a site of Se, with 3 In at 2.51 and 2.54 (×2) Å. A site of Se is empty, and around it In–In is 3.24, 3.37 and 3.44 Å, against 4.01 Å in the perfect sheet. The two sites are 4.01 Å apart, in one plane of atoms. Of the host's atoms, these have drawn together: In–In from 4.01 to 3.24 Å.", "In r²SCAN+rVV10 the level to the charge -2 lies well inside the conduction band, and isn't listed."], "host_values": {"lattice_constants_Å": {"HSE06": [4.039], "r²SCAN+rVV10": [4.007], "rev-vdW-DF2": [4.049]}, "bonds_in_HSE06_Å": {"In–Se": [2.65], "In–In": [2.8]}, "band_gap_eV": {"HSE06": 2.27, "screened hybrid": 3.18, "r²SCAN+rVV10": 2.07, "rev-vdW-DF2": 1.46, "r²SCAN+rVV10 with spin–orbit coupling": 2.05, "G₀W₀ from r²SCAN, on HSE06's structure": 3.02}, "valence_band_from_the_vacuum_eV": {"HSE06": -6.43, "screened hybrid": -6.95, "r²SCAN+rVV10": -6.27, "rev-vdW-DF2": -6.16, "r²SCAN+rVV10 with spin–orbit coupling": -6.24}, "static_screening_length_in_r²SCAN+rVV10_Å": 40.1, "carriers_trapped_by_the_perfect_sheet": {"about": "In the same cells and methods, the sheet with no defect was searched for a pair of holes or of electrons that traps itself, from joined atoms and broken bonds, and in HSE06 for a single carrier, from a few distortions. A positive depth means that they are lower trapped than in the band, and a negative one that the state is metastable. No barrier to trapping was calculated, and none of this was checked against a measurement.", "states": [{"carriers": "a hole", "structure_in_HSE06": "No bond is made or broken. The largest moment is 0.09 μB, on Se.", "transition": "(+1/0)", "above_the_valence_band_eV": {"HSE06": -0.24, "screened hybrid": 0.2}}, {"carriers": "two holes", "structure_in_HSE06": "One In lies 1.09 Å outwards from a site of In, with 3 Se at 2.52 Å. One In lies 1.09 Å outwards from a site of In, with 3 Se at 2.52 Å. Those two sites are 2.80 Å apart, one above the other.", "transition": "(+2/0)", "above_the_valence_band_eV": {"HSE06": -0.41, "screened hybrid": -0.05, "r²SCAN+rVV10": -0.74}}]}, "formation_energy_eV_per_formula_unit": {"HSE06": -1.29, "r²SCAN+rVV10": -1.2, "rev-vdW-DF2": -0.89}}, "formation_energy_when_neutral_eV": {"caution": "Some of these results are doubtful; see the notes after them.", "from black P and solid Se (P3_121)": {"HSE06": 4.39, "r²SCAN+rVV10": 4.34, "rev-vdW-DF2": 3.78}, "on the two limits": "They are lower bounds, since a guest's own compounds with the host's elements may form first, which can raise them by several eV.", "In-rich, with P from black P": {"HSE06": 1.81, "r²SCAN+rVV10": 1.94, "rev-vdW-DF2": 2.0}, "Se-rich, with P from black P": {"HSE06": 4.39, "r²SCAN+rVV10": 4.34, "rev-vdW-DF2": 3.78}, "notes_on_the_results": {"caution": ["At the charge 0, r²SCAN+rVV10 has another shape or spin than HSE06, and rev-vdW-DF2 starts from that."]}}, "energy_to_part_it_into_its_two_neutral_defects_eV": {"HSE06": 0.18, "r²SCAN+rVV10": 0.08, "rev-vdW-DF2": 0.08}, "charge_with_the_Fermi_level_at_mid_gap": {"HSE06": "0 or -1", "screened hybrid": "0 or -1", "r²SCAN+rVV10": "0 or -1", "rev-vdW-DF2": "0 or -1"}, "charges_stable_within_the_gap": {"HSE06": [1, 0, -1], "screened hybrid": [1, 0, -1]}, "charge_transition_levels": [{"transition": "(+2/+1)", "from_the_vacuum_eV": {"HSE06": -6.98, "screened hybrid": -7.04, "r²SCAN+rVV10": -6.97, "rev-vdW-DF2": -6.94, "r²SCAN+rVV10 with spin–orbit coupling": -6.96}, "above_the_valence_band_eV": {"HSE06": -0.55, "screened hybrid": -0.09, "r²SCAN+rVV10": -0.7, "rev-vdW-DF2": -0.78, "r²SCAN+rVV10 with spin–orbit coupling": -0.72}, "below_the_conduction_band_eV": {"HSE06": 2.82, "screened hybrid": 3.27, "r²SCAN+rVV10": 2.77, "rev-vdW-DF2": 2.25, "r²SCAN+rVV10 with spin–orbit coupling": 2.77}, "notes_on_the_results": {"caution": ["In HSE06 and the screened hybrid the perfect sheet's own level for trapped holes is deeper than this one or within 0.2 eV of it, so in this step the defect holds them little better, if at all."]}}, {"transition": "(+1/0)", "caution": "Some of these results are doubtful; see the notes after them.", "from_the_vacuum_eV": {"HSE06": -5.57, "screened hybrid": -5.68, "r²SCAN+rVV10": -5.79, "rev-vdW-DF2": -5.75, "r²SCAN+rVV10 with spin–orbit coupling": -5.78}, "above_the_valence_band_eV": {"HSE06": 0.87, "screened hybrid": 1.26, "r²SCAN+rVV10": 0.48, "rev-vdW-DF2": 0.41, "r²SCAN+rVV10 with spin–orbit coupling": 0.46}, "below_the_conduction_band_eV": {"HSE06": 1.4, "screened hybrid": 1.92, "r²SCAN+rVV10": 1.59, "rev-vdW-DF2": 1.05, "r²SCAN+rVV10 with spin–orbit coupling": 1.58}, "notes_on_the_results": {"caution": ["At the charge 0, r²SCAN+rVV10 has another shape or spin than HSE06, and rev-vdW-DF2 starts from that."]}}, {"transition": "(0/-1)", "caution": "Some of these results are doubtful; see the notes after them.", "from_the_vacuum_eV": {"HSE06": -5.26, "screened hybrid": -5.32, "r²SCAN+rVV10": -5.33, "rev-vdW-DF2": -5.38, "r²SCAN+rVV10 with spin–orbit coupling": -5.32}, "above_the_valence_band_eV": {"HSE06": 1.17, "screened hybrid": 1.63, "r²SCAN+rVV10": 0.94, "rev-vdW-DF2": 0.78, "r²SCAN+rVV10 with spin–orbit coupling": 0.92}, "below_the_conduction_band_eV": {"HSE06": 1.09, "screened hybrid": 1.55, "r²SCAN+rVV10": 1.13, "rev-vdW-DF2": 0.68, "r²SCAN+rVV10 with spin–orbit coupling": 1.12}, "notes_on_the_results": {"caution": ["At the charge 0, r²SCAN+rVV10 has another shape or spin than HSE06, and rev-vdW-DF2 starts from that."]}}], "agreement_of_the_methods": "HSE06, r²SCAN+rVV10 and rev-vdW-DF2 agree on the sign of the formation energy from the elements, and span 0.61 eV, or 14% of the largest. HSE06, screened hybrid, r²SCAN+rVV10 and rev-vdW-DF2 agree on its charge at mid-gap, though a level lies close to there. From the vacuum, the 4 functionals' (+2/+1) levels span 0.10 eV, or 4% of HSE06's gap. From the vacuum, the 4 functionals' (+1/0) levels span 0.22 eV, or 10% of HSE06's gap. From the vacuum, the 4 functionals' (0/-1) levels span 0.12 eV, or 5% of HSE06's gap.", "states": [{"charge": 2, "method": "HSE06", "net_spin_μB": 1, "structure": "One P lies 0.21 Å inwards from a site of Se, with 3 In at 2.48 and 2.54 (×2) Å. A site of Se is empty, and around it In–In is 4.88 and 4.92 (×2) Å, against 4.04 Å in the perfect sheet. The two sites are 4.03 Å apart, in one plane of atoms.", "largest_moments_μB": ["P 0.48", "In 0.06", "In 0.05"], "Bader_charges_e": ["P -0.71"], "one_electron_levels_in_the_gap_eV": {"HSE06": ["1.58: up, empty, 75% on In, 24% on Se", "0.71: down, empty, 39% on P, 35% on In, 26% on Se", "1.59: down, empty, 74% on In, 24% on Se"], "r²SCAN+rVV10 with spin–orbit coupling": ["0.33: empty", "1.15 (×2): empty", "2.00 (×2): empty"]}, "charge_correction_eV": 2.69, "nearest_atoms": ["P 1.01 -1.74 2.41", "In -1.04 -1.07 1.19", "In 3.05 -0.58 1.42", "In 1.02 -4.12 1.48", "In 1.45 3.16 1.15", "In -3.47 3.16 1.12", "Se -3.03 5.21 2.62", "Se -5.04 1.74 2.61", "Se 1.00 5.23 2.63", "Se -3.07 -1.74 2.64", "Se 3.04 1.79 2.65", "Se 5.06 -1.74 2.65", "Se -1.04 -5.28 2.65", "Se 3.05 -5.28 2.67"]}, {"charge": 1, "method": "HSE06", "net_spin_μB": 0, "structure": "One P lies 0.15 Å outwards from a site of Se, with 3 In at 2.46, 2.53 and 2.58 Å. Around a taken site of Se, In–In has closed from 4.04 to 3.45 Å. A site of Se is empty, and around it In–In is 4.79, 4.91 and 4.98 Å, against 4.04 Å in the perfect sheet. The two sites are 4.04 Å apart, in one plane of atoms.", "Bader_charges_e": ["P -0.77"], "one_electron_levels_in_the_gap_eV": {"HSE06": ["0.21: filled, 43% on Se, 35% on In, 22% on P", "1.70: empty, 74% on In, 24% on Se"], "r²SCAN+rVV10 with spin–orbit coupling": ["0.19 (×2): filled", "1.26 (×2): empty"]}, "charge_correction_eV": 0.66, "nearest_atoms": ["P 1.01 -1.74 2.81", "In -0.83 -1.08 1.32", "In 2.90 -0.70 1.47", "In 1.02 -3.98 1.53", "In 1.45 3.12 1.15", "In -3.46 3.14 1.12", "Se -3.02 5.21 2.61", "Se 1.00 5.22 2.62", "Se -5.03 1.74 2.61", "Se -3.03 -1.75 2.62", "Se 5.04 -1.74 2.66", "Se 3.02 1.75 2.65", "Se 3.04 -5.26 2.69", "Se -1.02 -5.27 2.68"]}, {"charge": 0, "method": "HSE06", "net_spin_μB": 1, "structure": "One P lies 0.13 Å outwards and 0.06 Å sideways from a site of Se, with 3 In at 2.47, 2.53 and 2.56 Å. Around a taken site of Se, In–In has closed from 4.04 to 3.55 Å. A site of Se is empty, and around it In–In is 3.64, 4.18 and 4.30 Å, against 4.04 Å in the perfect sheet. The two sites are 4.04 Å apart, in one plane of atoms.", "largest_moments_μB": ["In 0.23", "In 0.21", "In 0.08", "In 0.07", "In 0.05"], "Bader_charges_e": ["P -0.79"], "one_electron_levels_in_the_gap_eV": {"HSE06": ["0.24: up, filled, 41% on Se, 39% on In, 21% on P", "0.56: up, filled, 62% on In, 35% on Se", "0.27: down, filled, 40% on Se, 36% on In, 24% on P", "1.28: down, empty, 68% on In, 31% on Se"], "r²SCAN+rVV10 with spin–orbit coupling": ["0.09: filled", "0.23: filled", "0.37: filled", "0.87: empty", "1.85 (×2): empty"]}, "nearest_atoms": ["P 0.99 -1.73 2.76", "In -0.82 -0.93 1.27", "In 2.89 -0.68 1.46", "In 1.01 -3.96 1.51", "In -2.79 2.89 1.24", "In 0.86 2.90 1.24", "Se -4.83 1.75 2.53", "Se 2.87 1.77 2.55", "Se -2.97 -1.75 2.58", "Se -2.96 5.17 2.58", "Se 0.98 5.18 2.58", "Se 5.04 -1.74 2.66", "Se 3.04 -5.25 2.67", "Se -1.00 -5.29 2.66"], "next_states_found": [{"higher_by_eV": {"HSE06": 0.11}, "net_spin_μB": 1, "structure": "One P lies 0.37 Å inwards and 0.23 Å sideways from a site of Se, with 3 In at 2.52 and 2.55 (×2) Å. A site of Se is empty, and around it In–In is 3.29, 3.44 and 3.52 Å, against 4.04 Å in the perfect sheet. The two sites are 4.04 Å apart, in one plane of atoms."}]}, {"charge": -1, "method": "HSE06", "net_spin_μB": 0, "structure": "One P lies 0.11 Å outwards and 0.09 Å sideways from a site of Se, with 3 In at 2.49, 2.53 and 2.55 Å. A site of Se is empty, and around it In–In is 3.09, 3.84 and 3.93 Å, against 4.04 Å in the perfect sheet. The two sites are 4.04 Å apart, in one plane of atoms. Of the host's atoms, these have drawn together: In–In from 4.04 to 3.09 Å.", "Bader_charges_e": ["P -0.80"], "one_electron_levels_in_the_gap_eV": {"HSE06": ["0.10: filled, 63% on Se, 35% on In", "0.33: filled, 39% on In, 39% on Se, 22% on P", "0.60: filled, 57% on In, 39% on Se"], "r²SCAN+rVV10 with spin–orbit coupling": ["0.11 (×2): filled", "0.32 (×2): filled", "0.52 (×2): filled"]}, "charge_correction_eV": 0.67, "nearest_atoms": ["P 0.98 -1.72 2.75", "In -2.50 2.74 1.36", "In 0.60 2.76 1.36", "In 1.01 -3.94 1.50", "In 2.88 -0.67 1.46", "In -0.81 -0.81 1.27", "Se -4.75 1.73 2.54", "Se 2.81 1.75 2.56", "Se -2.94 -1.75 2.58", "Se -2.93 5.13 2.57", "Se 0.97 5.14 2.57", "Se 5.04 -1.75 2.66", "Se 3.04 -5.26 2.66", "Se -0.99 -5.30 2.66"]}], "lowest_neutral_shapes_of_the_search": [{"method": "r²SCAN+rVV10, roughly, in the small cell", "above_the_lowest_eV": 0.0, "net_spin_μB": 1, "structure": "One P lies 0.14 Å outwards and 0.05 Å sideways from a site of Se, with 3 In at 2.48, 2.53 and 2.57 Å. A site of Se is empty, and around it In–In is 3.61, 4.05 and 4.27 Å, against 4.01 Å in the perfect sheet. The two sites are 4.01 Å apart, in one plane of atoms."}, {"method": "r²SCAN+rVV10, roughly, in the small cell", "above_the_lowest_eV": 0.13, "net_spin_μB": 1, "structure": "One P lies 0.26 Å inwards and 0.25 Å sideways from a site of Se, with 3 In at 2.51, 2.56 and 2.58 Å. A site of Se is empty, and around it In–In is 3.16, 3.87 and 3.91 Å, against 4.01 Å in the perfect sheet. The two sites are 4.01 Å apart, in one plane of atoms. Of the host's atoms, these have drawn together: In–In from 4.01 to 3.16 Å."}, {"method": "r²SCAN+rVV10, roughly, in the small cell", "above_the_lowest_eV": 0.13, "net_spin_μB": 1, "structure": "One P lies 0.21 Å inwards and 0.18 Å sideways from a site of Se, with 3 In at 2.51, 2.54 and 2.57 Å. A site of Se is empty, and around it In–In is 3.32, 3.56 and 3.59 Å, against 4.01 Å in the perfect sheet. The two sites are 4.01 Å apart, in one plane of atoms."}, {"method": "r²SCAN+rVV10, roughly, in the small cell", "above_the_lowest_eV": 1.02, "net_spin_μB": 1, "structure": "One P lies 1.62 Å inwards and 0.64 Å sideways from a site of Se, with 4 In at 2.46, 2.59, 2.64 and 2.70 Å. A site of Se is empty, and around it In–In is 3.07, 3.11 and 3.64 Å, against 4.01 Å in the perfect sheet. The two sites are 4.01 Å apart, in one plane of atoms. Of the host's atoms, these have drawn together: In–In from 4.01 to 3.07 Å and In–In from 4.01 to 3.11 Å. Of the host's atoms, these have drawn apart: In–In from 2.78 to 3.66 Å. The sheet bends by 0.2 Å across the cell."}], "run_times": ["r²SCAN+rVV10 single point in our DFT code (36 atoms): 12 s on 4 vCPUs (AMD EPYC).", "r²SCAN+rVV10 rough relaxations of the search, up to eight in turn, in our DFT code, 15 runs (35 atoms): 28 to 1,139 s each on 4 vCPUs (AMD EPYC 9755).", "relaxations with a learned potential, and not DFT (35 atoms): 7 s on one shared H100.", "r²SCAN+rVV10 single point in our DFT code, 6 runs (143 to 144 atoms): 79 to 455 s each on 16 vCPUs (AMD EPYC, AMD EPYC 9755).", "r²SCAN+rVV10 relaxation in our DFT code, 9 runs (143 atoms): 311 to 884 s each on 16 vCPUs (AMD EPYC 9755).", "HSE06 single point in our DFT code (144 atoms): 15 s on one H200.", "HSE06 relaxation in our DFT code, 11 runs (143 atoms): 17 to 32 s each on one H100.", "HSE06 search for a lower electronic state in our DFT code, 4 runs (143 atoms): 46 to 61 s each on one H100.", "r²SCAN+rVV10 search for a lower electronic state in our DFT code, 5 runs (143 atoms): 465 to 1,001 s each on 16 vCPUs (AMD EPYC 9755).", "screened hybrid single point in our DFT code (144 atoms): 53 s on one H200.", "screened hybrid single point with a search for a lower electronic state in our DFT code, 4 runs (143 atoms): 76 to 184 s each on one H100.", "rev-vdW-DF2 single point in our DFT code (144 atoms): 48 s on 16 vCPUs (AMD EPYC).", "rev-vdW-DF2 relaxation with a search for a lower electronic state in our DFT code, 4 runs (143 atoms): 205 to 664 s each on 16 vCPUs (AMD EPYC 9755).", "r²SCAN+rVV10 spin–orbit single point in our DFT code (144 atoms): 18 s on one H200.", "r²SCAN+rVV10 spin–orbit single point with a search for a lower electronic state in our DFT code, 4 runs (143 atoms): 17 to 57 s each on one H100."]}